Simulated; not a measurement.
{"formula": "V5Ru4Pt", "space_group": "P4/mmm", "property": "orbital make-up of the electronic states", "method": {"name": "r²SCAN, with Löwdin's projections of the states", "program": "our DFT code", "known_error": "In our tests on 61 crystals, our DFT code and VASP agreed within 0.05 eV on a centre and 1 point on a share nine times in ten, but another choice of orbitals often changes a share by 10 to 60% of itself, and typically moves a centre by 0.1 eV, or by 0.3 for an early metal's d and 0.7 for a metal's p."}, "notes": ["Our DFT code projects the states on free atoms' orbitals, made orthogonal by Löwdin's method, and our own script averages over energy, so counts and shares are approximate.", "A shell's centre is the mean energy of the middle 80% of its filled states, over all its element's atoms, and its marks are the means around their 10% and 90% points. Its count includes its share of the bonds, so a formally empty shell has one too.", "Energies are from the Fermi level, and states are counted down to −12 eV, or −17 for V 3d. A shell may have gaps between its marks, so its centre is a mean and needn't be a level. Weight in a distant band can pull a mark far out, and the centre too.", "Densities of states are of both spins, and are converged to about 5%, except beside narrow peaks and in dips. Those at the Fermi level are averaged over about 0.1 eV, so beside a steep edge they take in its tail.", "The rest of the states lies in shells that aren't named, such as most elements' outer s, or in no orbital, as between the atoms. Most metals' empty p shells aren't projected on, so their neighbours' counts and shares take in part of that weight.", "These states are calculated without spin–orbit coupling, which would split Pt 5d.", "The remaining notes are on the crystal's structure and ground state.", "r²SCAN can give a metal moments that are too large, or that the real one lacks, and can choose the wrong order."], "caution": "The crystal's structure or ground state is in some doubt; see the notes after the results.", "structure": {"cell": {"a": 2.903, "c": 16.363}, "sites": [["V", "1a", 0, 0, 0], ["V", "2g", 0, 0, 0.1921], ["V", "2g", 0, 0, 0.3878], ["Ru", "2h", 0.5, 0.5, 0.0951], ["Ru", "2h", 0.5, 0.5, 0.278], ["Pt", "1d", 0.5, 0.5, 0.5]], "relaxed_in": "r²SCAN", "starting_structure": "a calculated one from the Alexandria database"}, "values": {"filled_shells": {"V 3d": {"electrons_per_atom": 3.8, "centre_eV": -2.54, "lower_mark_eV": -5.0, "upper_mark_eV": -0.4}, "Ru 4d": {"electrons_per_atom": 7.3, "centre_eV": -3.49, "lower_mark_eV": -5.3, "upper_mark_eV": -1.5}, "Pt 5d": {"electrons_per_atom": 8.9, "centre_eV": -4.06, "lower_mark_eV": -5.6, "upper_mark_eV": -1.9}}, "states_at_the_fermi_level_per_eV_per_atom": 0.86, "mean_states_per_eV_per_atom_in_ranges_from_the_fermi_level": {"−1.5 to 0 eV": 0.71, "−0.3 to 0 eV": 0.66, "0 to 0.3 eV": 1.16, "0 to 1.5 eV": 1.56}, "shares_at_the_fermi_level_percent": {"V 3d": 67, "Ru 4d": 22, "Pt 5d": 4, "the rest": 7}, "states_at_the_fermi_level_per_eV_per_atom_of_its_element": {"V 3d": 1.15, "Ru 4d": 0.48, "Pt 5d": 0.32}}, "ground_state": {"method": "r²SCAN", "program": "our DFT code", "energy_above_hull_meV_per_atom": 77, "magnetic_order": "ferrimagnetic", "kind_of_order_is_decided_in_this_method": false}, "notes_on_the_results": {"notes": ["Within 1.5 eV of the Fermi level the density of states, per eV and atom and averaged over about 0.1 eV, is highest (1.73) at +0.55 eV. Within 1.5 eV of the Fermi level it is lowest (0.46) at −1.05 eV.", "The remaining notes are on the crystal's structure and ground state.", "The magnetic order is undecided, since the runs disagree on how the lowest states rank.", "Against the structure on which the magnetic orders were first compared, the lowest one's relaxation shifts atoms by up to 0.13 Å."]}, "run_times": {"this_property": ["Our DFT code, r²SCAN single point with density of states, 2 runs (20 atoms, 1,024-point k-mesh for the density of states, spin-polarised): 2.3 min (243 k-points) and 4.1 min (676 k-points) on 16 vCPUs (AMD EPYC)."]}}